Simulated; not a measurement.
{"series": "Cs through openings in monolayer 1H-MoSe₂", "what_changes": "the opening", "about": "These values are gathered from the members' own records, and the series may have further members that aren't given here. A pair of members is compared in the methods that have both. The methods disagree on it if two put it in opposite orders, each by more than any stated margin, and it's otherwise too close to tell if one is within that margin. Signs are counted likewise. A percentage is null where the mean size is within the margin. Agreement between methods doesn't show that they're right.", "quantities": [{"quantity": "the barrier for one neutral atom to pass through, from where it lands on the upper face (0 where it falls into the opening; a low one can hide a deep trap, as it leaves out the energy to get away), in eV", "methods_and_checks": ["Plane-wave PAW DFT in our DFT code, on a neutral, free-standing sheet. r²SCAN+rVV10 (in TaS₂ and NbS₂, rev-vdW-DF2) relaxed the minima and paths, which the learned potential PET-MAD-S 1.6 proposed, and the other functionals are single points at its structures. The barriers are unchecked, as we found no measured one for a metal's passage through a known opening. Against related measurements, mostly on supported sheets or bulk crystals, r²SCAN+rVV10 missed two of our marks. Taking a top under the free atom's energy plus 0.3 eV as passable, it gave 4 of 5 reported outcomes (3 of them inferred with DFT's help), but not the only one that was blocked, Au at bilayer silica. For K on graphene it gave a binding 46% (0.46 eV) stronger, and a height just over 7% lower, than those on graphite, against marks of 25% and 7%. It met our marks on 6 bond lengths in graphene's holes (1.2% off on average; 4 are EXAFS fits of N-doped carbon powders) and on adatoms' sites and magnetism (5 of 6 right, but not Co's site). The search can miss a lower path or minimum. A second one, with other random starts and twice the effort, moved 5 of 58 random cases' barriers by over 0.1 eV: one down by 0.4 eV (53%), and four up by 8 to 14%. Another learned potential led DFT to a barrier over 0.1 eV lower in 2 of 27 (by 4 to 5%), and to such a deeper minimum in 1 of 28 (by 7% of its binding). Cells about twice as large moved 10 barriers by 0.05 eV on average (1.5% of their mean, but 45% of the smallest), and their binding energies by up to 7%, though the cases that depend most on the k-mesh weren't among them. In 4 cases VASP, on the same structures, differed by up to 0.02 eV in the barrier (at most 8%) and up to 0.13 eV in the binding energy (29% of that one)."], "members": [{"member": "O in place of one Se of the upper face", "r²SCAN+rVV10": 10.26, "HSE06+rVV10": 9.26, "rev-vdW-DF2": 9.92, "RPBE": 10.4}, {"member": "no defect", "r²SCAN+rVV10": 10.75, "HSE06+rVV10": 9.96, "rev-vdW-DF2": 10.2, "RPBE": 10.84}, {"member": "one Mo vacancy", "note": "In r²SCAN+rVV10 the cell's moment is 5 μB at the upper landing and 1 at the top, so the barrier assumes that the spin changes freely on the way.", "r²SCAN+rVV10": 4.8, "HSE06+rVV10": 4.28, "rev-vdW-DF2": 4.45, "RPBE": 5.07}, {"member": "one Se vacancy in the upper face", "r²SCAN+rVV10": 9.67, "HSE06+rVV10": 9.0, "rev-vdW-DF2": 9.26, "RPBE": 9.64}, {"member": "two Se vacancies, one in each face and as close as they can be", "note": "In r²SCAN+rVV10 the cell's moment is 1 μB at the upper landing and 3 at the top, so the barrier assumes that the spin changes freely on the way.", "r²SCAN+rVV10": 5.4, "HSE06+rVV10": 4.1, "rev-vdW-DF2": 5.71, "RPBE": 6.24}, {"member": "a vacancy of one Mo and three of its Se neighbours (cut from the upper face)", "r²SCAN+rVV10": 4.12, "HSE06+rVV10": 3.66, "rev-vdW-DF2": 4.01, "RPBE": 4.23}, {"member": "two neighbouring empty Se columns", "r²SCAN+rVV10": 2.92, "HSE06+rVV10": 2.24, "rev-vdW-DF2": 2.83, "RPBE": 3.51}, {"member": "a vacancy of one Mo and all its six Se neighbours", "note": "In r²SCAN+rVV10 the opening holds the atom 1.9 eV more tightly than the perfect sheet does, so getting away costs more than passing. ", "r²SCAN+rVV10": 1.3, "HSE06+rVV10": 1.06, "rev-vdW-DF2": 1.16, "RPBE": 1.51}], "agreement": {"margin": 0.1, "all methods": {"on_each_member's_sign": {"agree": 8, "disagree": 0}, "on_each_pair's_order": {"agree": 27, "disagree": 1}}, "HSE06+rVV10 against r²SCAN+rVV10": {"on_each_member's_sign": {"agree": 8, "disagree": 0}, "on_each_pair's_order": {"agree": 27, "disagree": 1}, "mean_difference": -0.707, "mean_absolute_difference_as_percent_of_the_mean_size": 11.5, "mean_absolute_difference_in_changes_between_members_as_percent_of_their_mean_size": 9.1}, "rev-vdW-DF2 against r²SCAN+rVV10": {"on_each_member's_sign": {"agree": 8, "disagree": 0}, "on_each_pair's_order": {"agree": 28, "disagree": 0}, "mean_difference": -0.21, "mean_absolute_difference_as_percent_of_the_mean_size": 4.7, "mean_absolute_difference_in_changes_between_members_as_percent_of_their_mean_size": 7.1}, "RPBE against r²SCAN+rVV10": {"on_each_member's_sign": {"agree": 8, "disagree": 0}, "on_each_pair's_order": {"agree": 28, "disagree": 0}, "mean_difference": 0.278, "mean_absolute_difference_as_percent_of_the_mean_size": 4.6, "mean_absolute_difference_in_changes_between_members_as_percent_of_their_mean_size": 7.6}}}, {"quantity": "the atom's binding energy in the deepest minimum that was found at the opening with the sheet's atoms in their places, from the free atom (positive where it binds), in eV", "methods_and_checks": ["Plane-wave PAW DFT in our DFT code, on a neutral, free-standing sheet. r²SCAN+rVV10 (in TaS₂ and NbS₂, rev-vdW-DF2) relaxed the minima and paths, which the learned potential PET-MAD-S 1.6 proposed, and the other functionals are single points at its structures. The barriers are unchecked, as we found no measured one for a metal's passage through a known opening. Against related measurements, mostly on supported sheets or bulk crystals, r²SCAN+rVV10 missed two of our marks. Taking a top under the free atom's energy plus 0.3 eV as passable, it gave 4 of 5 reported outcomes (3 of them inferred with DFT's help), but not the only one that was blocked, Au at bilayer silica. For K on graphene it gave a binding 46% (0.46 eV) stronger, and a height just over 7% lower, than those on graphite, against marks of 25% and 7%. It met our marks on 6 bond lengths in graphene's holes (1.2% off on average; 4 are EXAFS fits of N-doped carbon powders) and on adatoms' sites and magnetism (5 of 6 right, but not Co's site). The search can miss a lower path or minimum. A second one, with other random starts and twice the effort, moved 5 of 58 random cases' barriers by over 0.1 eV: one down by 0.4 eV (53%), and four up by 8 to 14%. Another learned potential led DFT to a barrier over 0.1 eV lower in 2 of 27 (by 4 to 5%), and to such a deeper minimum in 1 of 28 (by 7% of its binding). Cells about twice as large moved 10 barriers by 0.05 eV on average (1.5% of their mean, but 45% of the smallest), and their binding energies by up to 7%, though the cases that depend most on the k-mesh weren't among them. In 4 cases VASP, on the same structures, differed by up to 0.02 eV in the barrier (at most 8%) and up to 0.13 eV in the binding energy (29% of that one)."], "members": [{"member": "O in place of one Se of the upper face", "r²SCAN+rVV10": 2.51, "HSE06+rVV10": 2.5, "rev-vdW-DF2": 2.13, "RPBE": 1.47}, {"member": "no defect", "r²SCAN+rVV10": 1.83, "HSE06+rVV10": 1.82, "rev-vdW-DF2": 1.47, "RPBE": 1.0}, {"member": "one Mo vacancy", "r²SCAN+rVV10": 3.24, "HSE06+rVV10": 3.32, "rev-vdW-DF2": 2.81, "RPBE": 2.39}, {"member": "one Se vacancy in the upper face", "r²SCAN+rVV10": 3.04, "HSE06+rVV10": 3.17, "rev-vdW-DF2": 2.59, "RPBE": 2.06}, {"member": "two Se vacancies, one in each face and as close as they can be", "r²SCAN+rVV10": 2.97, "HSE06+rVV10": 3.06, "rev-vdW-DF2": 2.55, "RPBE": 2.03}, {"member": "a vacancy of one Mo and three of its Se neighbours (cut from the upper face)", "r²SCAN+rVV10": 3.06, "HSE06+rVV10": 3.11, "rev-vdW-DF2": 2.67, "RPBE": 2.2}, {"member": "two neighbouring empty Se columns", "r²SCAN+rVV10": 3.31, "HSE06+rVV10": 3.47, "rev-vdW-DF2": 2.81, "RPBE": 2.36}, {"member": "a vacancy of one Mo and all its six Se neighbours", "r²SCAN+rVV10": 3.71, "HSE06+rVV10": 3.55, "rev-vdW-DF2": 3.57, "RPBE": 3.1}], "agreement": {"margin": 0.1, "all methods": {"on_each_member's_sign": {"agree": 8, "disagree": 0}, "on_each_pair's_order": {"agree": 23, "disagree": 0, "too_close_to_tell": 5}}, "HSE06+rVV10 against r²SCAN+rVV10": {"on_each_member's_sign": {"agree": 8, "disagree": 0}, "on_each_pair's_order": {"agree": 23, "disagree": 0, "too_close_to_tell": 5}, "mean_difference": 0.0412, "mean_absolute_difference_as_percent_of_the_mean_size": 2.9, "mean_absolute_difference_in_changes_between_members_as_percent_of_their_mean_size": 18.2}, "rev-vdW-DF2 against r²SCAN+rVV10": {"on_each_member's_sign": {"agree": 8, "disagree": 0}, "on_each_pair's_order": {"agree": 24, "disagree": 0, "too_close_to_tell": 4}, "mean_difference": -0.384, "mean_absolute_difference_as_percent_of_the_mean_size": 13.0, "mean_absolute_difference_in_changes_between_members_as_percent_of_their_mean_size": 17.5}, "RPBE against r²SCAN+rVV10": {"on_each_member's_sign": {"agree": 8, "disagree": 0}, "on_each_pair's_order": {"agree": 24, "disagree": 0, "too_close_to_tell": 4}, "mean_difference": -0.883, "mean_absolute_difference_as_percent_of_the_mean_size": 29.8, "mean_absolute_difference_in_changes_between_members_as_percent_of_their_mean_size": 23.0}}}]}